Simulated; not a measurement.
{"formula": "ScGeNbO6", "space_group": "P4_2nm", "property": "band gap under pressure", "method": {"name": "r²SCAN, from cells of slightly less and more volume with the shape and atoms relaxed, at 0 K", "program": "dft", "known_error": "In our tests of r²SCAN on nine mostly stiff crystals without moments, the gap's dE/d ln V was on average 1.0 eV from the measured one and its dE/dP 7 meV per GPa, though a soft crystal's error per GPa can be many times that."}, "notes": ["The remaining notes are on the crystal's structure and ground state.", "The gap in r²SCAN is typically 20 to 30% too narrow, by our tests."], "caution": "Some of these results are doubtful; see the notes after them.", "values": {"gap_slope_with_pressure_meV_per_GPa": 1.1, "gap_slope_with_log_volume_eV": -0.24, "least_direct_gap_slope_with_log_volume_eV": -0.24, "hydrostatic_bulk_modulus_GPa": 214}, "structure": {"cell": {"a": 4.654, "c": 9.133}, "sites": [["Sc", "2a", 0, 0, 0], ["Ge", "2a", 0, 0, 0.3301], ["Nb", "2a", 0, 0, 0.6676], ["O", "4c", 0.1835, 0.1835, 0.4888], ["O", "4c", 0.1957, 0.1957, 0.1779], ["O", "4c", 0.2078, 0.2078, 0.8186]], "relaxed_in": "r²SCAN", "starting_structure": "a calculated one from the Alexandria database"}, "ground_state": {"method": "r²SCAN", "program": "dft", "energy_above_hull_meV_per_atom": 64, "band_gap_eV": 2.55, "magnetic_order": "none"}, "notes_on_the_results": {"notes": ["With 2% less and more volume (steps of 0.02 in ln V), and the shape and atoms relaxed, the pressure changes by +4.50 and −4.05 GPa, which is a bulk modulus of 214 GPa. Each 1% of volume changes a by 0.40% and c by 0.20%.", "The r²SCAN gap changes by +8 meV when squeezed and by −2 meV when stretched, so dE/d ln V is −0.24 eV and dE/dP is 1.1 meV per GPa. The two sides differ, so that slope is rough.", "The gap stays direct, so the least direct gap has nearly the same slope.", "A slope of under 1 eV in the volume is within the method's error, so even its sign is unsure."]}, "run_times": {"this_property": ["r²SCAN relaxation in a fixed cell, 5 runs (18 atoms, 192 k-points): from 11 s (1 step) to 20 s (5 steps) on 16 vCPUs (AMD EPYC), summing to 78 s.", "r²SCAN single point with band energies, 3 runs (18 atoms, 75 k-points, bands at 30 k-points): 9 to 10 s each on 4 vCPUs (AMD EPYC), summing to 28 s.", "Together these used 23 vCPU-minutes."]}}